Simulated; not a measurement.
{"formula": "RbBaHgBi", "space_group": "F-43m", "property": "band gap", "method": {"name": "HSE06, without phonons or spin–orbit coupling, but for the values that name the coupling", "program": "dft", "known_error": "In our tests on 56 compounds of Tl, Pb or Bi, HSE06 without spin–orbit coupling missed the measured gap by 0.5 eV on average, and was usually too wide."}, "notes": ["HSE06's band edges were sought on its k-mesh, at points where the ground state's bands lie at or near their edges, and where its own levels pointed to a narrower gap. So a place that symmetry doesn't fix is usually taken from those bands, and is only rough.", "The change that spin–orbit coupling makes to the gap is from HSE06 made self-consistent with it.", "In our tests on 16 gaps under 4 eV, HSE06 with the coupling was 0.2 eV narrower than measured on average, and it can be 1 eV narrower in an ionic crystal.", "Coordinates of k are in the reciprocal axes of the conventional cell.", "The remaining notes are on the crystal's structure and ground state.", "The ground state's two gaps alone don't show whether spin–orbit coupling has inverted the bands."], "structure": {"cell": {"a": 8.462}, "sites": [["Rb", "4a", 0, 0, 0], ["Ba", "4b", 0.5, 0.5, 0.5], ["Hg", "4c", 0.25, 0.25, 0.25], ["Bi", "4d", 0.75, 0.75, 0.75]], "relaxed_in": "r²SCAN+rVV10", "starting_structure": "a calculated one from the Open Quantum Materials Database"}, "values": {"band_gap_eV": 1.03, "gap_type": "indirect", "valence_top_at": "near k = (0.4, 0.4, 0.4)", "conduction_bottom_at": "near k = (0.44, 0, 0)", "least_direct_gap_eV": 1.43, "least_direct_gap_at": "near k = (0.44, 0, 0)", "band_gap_with_spin_orbit_eV": 0.71, "least_direct_gap_with_spin_orbit_eV": 0.79}, "ground_state": {"method": "r²SCAN+rVV10", "program": "dft", "energy_above_hull_meV_per_atom": 9, "band_gap_eV": 0.89, "band_gap_with_spin_orbit_eV": 0.6, "magnetic_order": "none"}, "run_times": {"this_property": ["HSE06 single point with band energies (4 atoms, 5×5×5 k-mesh, bands at 4 k-points): 9 s on 16 vCPUs (AMD EPYC).", "HSE06+SOC single point with band energies (4 atoms, 5×5×5 k-mesh, bands at 3 k-points): 2.8 min on 16 vCPUs (Intel Xeon).", "Together these used 46 vCPU-minutes."]}}